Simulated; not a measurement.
{"formula": "La4SnBi2Te", "space_group": "I-4m2", "property": "orbital make-up of the electronic states", "method": {"name": "r²SCAN+rVV10, with Löwdin's projections of the states", "program": "our DFT code", "known_error": "In our tests on 61 crystals, our DFT code and VASP agreed within 0.05 eV on a centre and 1 point on a share nine times in ten, but another choice of orbitals often changes a share by 10 to 60% of itself, and typically moves a centre by 0.1 eV, or by 0.3 for an early metal's d and 0.7 for a metal's p."}, "notes": ["Our DFT code projects the states on free atoms' orbitals, made orthogonal by Löwdin's method, and our own script averages over energy, so counts and shares are approximate.", "A shell's centre is the mean energy of the middle 80% of its filled states, over all its element's atoms, and its marks are the means around their 10% and 90% points. Its count includes its share of the bonds, so a formally empty shell has one too.", "Energies are from the Fermi level, and states are counted down to −12 eV, or −17 for La 5d, Sn 5s, Sn 5p, Bi 6s, Bi 6p, Te 5s and Te 5p. A shell may have gaps between its marks, so its centre is a mean and needn't be a level. Weight in a distant band can pull a mark far out, and the centre too.", "Densities of states are of both spins, and are converged to about 5%, except beside narrow peaks and in dips. Those at the Fermi level are averaged over about 0.1 eV, so beside a steep edge they take in its tail.", "The rest of the states lies in shells that aren't named, such as most elements' outer s, or in no orbital, as between the atoms. Most metals' empty p shells aren't projected on, so their neighbours' counts and shares take in part of that weight.", "The d shell of La is wide enough to take in part of the neighbours' states, so its weight in the filled states and at the Fermi level can be too high.", "The f shell of La is empty in the free atom, so its count is mixed in from other states, and its weight in the filled states and at the Fermi level depends much on the projection.", "These states are calculated without spin–orbit coupling, which would split Bi 6p, Sn 5p and Te 5p."], "values": {"filled_shells": {"La 5d": {"electrons_per_atom": 2.0, "centre_eV": -2.03, "lower_mark_eV": null, "upper_mark_eV": -0.6}, "La 4f": {"electrons_per_atom": 0.1, "centre_eV": -1.38, "lower_mark_eV": -4.2, "upper_mark_eV": -0.3}, "Sn 5s": {"electrons_per_atom": 1.4, "centre_eV": -6.48, "lower_mark_eV": -6.7, "upper_mark_eV": -5.8}, "Sn 5p": {"electrons_per_atom": 3.0, "centre_eV": -0.98, "lower_mark_eV": -2.1, "upper_mark_eV": -0.4}, "Bi 6s": {"electrons_per_atom": 1.6, "centre_eV": -10.37, "lower_mark_eV": -10.6, "upper_mark_eV": -10.2}, "Bi 6p": {"electrons_per_atom": 3.7, "centre_eV": -1.85, "lower_mark_eV": -2.7, "upper_mark_eV": -1.0}, "Te 5s": {"electrons_per_atom": 1.6, "centre_eV": -11.65, "lower_mark_eV": -11.8, "upper_mark_eV": -11.4}, "Te 5p": {"electrons_per_atom": 4.4, "centre_eV": -3.4, "lower_mark_eV": -3.9, "upper_mark_eV": -2.4}}, "states_at_the_fermi_level_per_eV_per_atom": 0.16, "mean_states_per_eV_per_atom_in_ranges_from_the_fermi_level": {"−1.5 to 0 eV": 0.69, "−0.3 to 0 eV": 0.19, "0 to 0.3 eV": 0.19, "0 to 1.5 eV": 0.56}, "shares_at_the_fermi_level_percent": {"La 5d": 49, "Sn 5p": 24, "Bi 6p": 12, "La 4f": 10, "Te 5p": 1, "the rest": 3}, "states_at_the_fermi_level_per_eV_per_atom_of_its_element": {"La 5d": 0.16, "La 4f": 0.032, "Sn 5s": 0.001, "Sn 5p": 0.31, "Bi 6s": 0.001, "Bi 6p": 0.076, "Te 5s": 0.0, "Te 5p": 0.015}}, "structure": {"cell": {"a": 6.573, "c": 13.15}, "sites": [["La", "4e", 0, 0, 0.2474], ["La", "4f", 0, 0.5, 0.0011], ["Sn", "2a", 0, 0, 0], ["Bi", "2b", 0, 0, 0.5], ["Bi", "2c", 0, 0.5, 0.25], ["Te", "2d", 0, 0.5, 0.75]], "relaxed_in": "r²SCAN+rVV10", "starting_structure": "a calculated one from the Alexandria database"}, "ground_state": {"method": "r²SCAN+rVV10", "program": "our DFT code", "energy_above_hull_meV_per_atom": 12, "magnetic_order": "none"}, "notes_on_the_results": {"notes": ["Part of La 5d lies far down, among the s bands, which pull its lower mark down to −6.9 eV, so that isn't given as a value.", "Within 1.5 eV of the Fermi level the density of states, per eV and atom and averaged over about 0.1 eV, is highest (1.52) at the upper end of that range. Within 1.5 eV of the Fermi level it is lowest (0.15) at −0.05 eV."]}, "run_times": {"this_property": ["Our DFT code, r²SCAN+rVV10 single point with density of states (8 atoms, 6×6×6 k-mesh, 11×11×11 k-mesh for the density of states): 37 s on 16 vCPUs (AMD EPYC)."]}}